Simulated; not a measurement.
{"formula": "Bi10Mo3O24", "space_group": "C2", "property": "infrared spectrum", "method": {"name": "r²SCAN, from the harmonic vibrations at Γ and the Born charges", "program": "dft", "known_error": "In our tests of r²SCAN on 200 measured infrared and Raman lines of 41 crystals, half of the frequencies were within 1.6% and nine in ten within 7%, soft ones worst, but no intensity was compared with a measurement."}, "notes": ["By symmetry, the optical modes are 53A + 55B, seen in both Raman and infrared spectra.", "Only a few kinds of bond are examined in naming a mode's motion, so it may also stretch others.", "The lines are at their harmonic, transverse frequencies. Stability away from Γ wasn't calculated. Intensities are areas, averaged over directions and for a mole of the formula as it's written. A relative one has the largest as 100. Brackets give the direction of the field that is absorbed. Only the main shares of the kinetic energy are given.", "r²SCAN can greatly overstate the polar distortion of a salt of Pb or Bi, and the frequencies and the static permittivity may then be well off.", "The values leave out spin–orbit coupling.", "The remaining notes are on the crystal's structure and ground state.", "With spin–orbit coupling a gap in r²SCAN is usually too narrow, so it needn't be nearer the real one than the gap without."], "caution": "Some of these results are doubtful; see the notes after them.", "values": {"infrared_active_lines": 108, "strongest_line_cm-1": 832, "its_intensity_km_per_mol": 3110, "total_intensity_km_per_mol": 39201, "highest_polar_longitudinal_frequency_cm-1": 906, "lines": [{"frequency_cm-1": 41, "symmetry": "B (⊥ b)", "relative_intensity": 0, "raman_active": true, "kinetic_energy": "Bi 91%"}, {"frequency_cm-1": 44, "symmetry": "A (∥ b)", "relative_intensity": 1, "raman_active": true, "kinetic_energy": "Bi 55%, O 28%, Mo 17%"}, {"frequency_cm-1": 47, "symmetry": "B (⊥ b)", "relative_intensity": 7, "raman_active": true, "kinetic_energy": "Bi 69%, O 19%"}, {"frequency_cm-1": 51, "symmetry": "A (∥ b)", "relative_intensity": 1, "raman_active": true, "kinetic_energy": "Bi 83%"}, {"frequency_cm-1": 52, "symmetry": "B (⊥ b)", "relative_intensity": 2, "raman_active": true, "kinetic_energy": "Bi 69%, O 22%"}, {"frequency_cm-1": 54, "symmetry": "A (∥ b)", "relative_intensity": 1, "raman_active": true, "kinetic_energy": "O 42%, Bi 38%, Mo 20%"}, {"frequency_cm-1": 59, "symmetry": "A (∥ b)", "relative_intensity": 0, "raman_active": true, "kinetic_energy": "Bi 88%"}, {"frequency_cm-1": 60, "symmetry": "B (⊥ b)", "relative_intensity": 0, "raman_active": true, "kinetic_energy": "Bi 74%, O 23%"}, {"frequency_cm-1": 62, "symmetry": "B (⊥ b)", "relative_intensity": 8, "raman_active": true, "kinetic_energy": "O 41%, Bi 32%, Mo 27%"}, {"frequency_cm-1": 66, "symmetry": "B (⊥ b)", "relative_intensity": 1, "raman_active": true, "kinetic_energy": "Bi 65%, O 23%"}, {"frequency_cm-1": 66, "symmetry": "A (∥ b)", "relative_intensity": 2, "raman_active": true, "kinetic_energy": "Bi 82%"}, {"frequency_cm-1": 68, "symmetry": "B (⊥ b)", "relative_intensity": 7, "raman_active": true, "kinetic_energy": "Bi 56%, O 28%, Mo 16%"}, {"frequency_cm-1": 69, "symmetry": "A (∥ b)", "relative_intensity": 13, "raman_active": true, "kinetic_energy": "Bi 48%, O 28%, Mo 24%"}, {"frequency_cm-1": 71, "symmetry": "A (∥ b)", "relative_intensity": 0, "raman_active": true, "kinetic_energy": "Bi 86%"}, {"frequency_cm-1": 73, "symmetry": "B (⊥ b)", "relative_intensity": 4, "raman_active": true, "kinetic_energy": "Bi 56%, O 25%, Mo 19%"}, {"frequency_cm-1": 75, "symmetry": "A (∥ b)", "relative_intensity": 0, "raman_active": true, "kinetic_energy": "Bi 63%, O 31%"}, {"frequency_cm-1": 76, "symmetry": "B (⊥ b)", "relative_intensity": 7, "raman_active": true, "kinetic_energy": "Bi 62%, O 29%"}, {"frequency_cm-1": 80, "symmetry": "A (∥ b)", "relative_intensity": 2, "raman_active": true, "kinetic_energy": "Bi 80%"}, {"frequency_cm-1": 81, "symmetry": "B (⊥ b)", "relative_intensity": 2, "raman_active": true, "kinetic_energy": "Bi 65%, O 20%"}, {"frequency_cm-1": 88, "symmetry": "B (⊥ b)", "relative_intensity": 4, "raman_active": true, "kinetic_energy": "Bi 66%, O 19%"}, {"frequency_cm-1": 88, "symmetry": "A (∥ b)", "relative_intensity": 5, "raman_active": true, "kinetic_energy": "Bi 45%, O 33%, Mo 22%"}, {"frequency_cm-1": 90, "symmetry": "A (∥ b)", "relative_intensity": 2, "raman_active": true, "kinetic_energy": "Bi 53%, O 25%, Mo 22%"}, {"frequency_cm-1": 94, "symmetry": "B (⊥ b)", "relative_intensity": 0, "raman_active": true, "kinetic_energy": "Bi 54%, O 35%"}, {"frequency_cm-1": 98, "symmetry": "B (⊥ b)", "relative_intensity": 8, "raman_active": true, "kinetic_energy": "Bi 40%, O 38%, Mo 22%"}, {"frequency_cm-1": 103, "symmetry": "B (⊥ b)", "relative_intensity": 4, "raman_active": true, "kinetic_energy": "Bi 46%, O 29%, Mo 25%"}, {"frequency_cm-1": 103, "symmetry": "A (∥ b)", "relative_intensity": 0, "raman_active": true, "kinetic_energy": "Bi 65%, O 30%"}, {"frequency_cm-1": 107, "symmetry": "A (∥ b)", "relative_intensity": 1, "raman_active": true, "kinetic_energy": "Bi 57%, O 23%, Mo 20%"}, {"frequency_cm-1": 112, "symmetry": "B (⊥ b)", "relative_intensity": 0, "raman_active": true, "kinetic_energy": "Bi 76%, O 16%"}, {"frequency_cm-1": 118, "symmetry": "A (∥ b)", "relative_intensity": 0, "raman_active": true, "kinetic_energy": "Bi 67%, O 24%"}, {"frequency_cm-1": 121, "symmetry": "A (∥ b)", "relative_intensity": 0, "raman_active": true, "kinetic_energy": "O 54%, Bi 44%"}, {"frequency_cm-1": 121, "symmetry": "B (⊥ b)", "relative_intensity": 3, "raman_active": true, "kinetic_energy": "O 77%", "motion": "turns MoO₄ groups"}, {"frequency_cm-1": 124, "symmetry": "A (∥ b)", "relative_intensity": 4, "raman_active": true, "kinetic_energy": "Bi 49%, Mo 27%, O 25%"}, {"frequency_cm-1": 126, "symmetry": "B (⊥ b)", "relative_intensity": 7, "raman_active": true, "kinetic_energy": "O 70%, Mo 18%"}, {"frequency_cm-1": 131, "symmetry": "A (∥ b)", "relative_intensity": 4, "raman_active": true, "kinetic_energy": "O 55%, Bi 43%"}, {"frequency_cm-1": 132, "symmetry": "B (⊥ b)", "relative_intensity": 7, "raman_active": true, "kinetic_energy": "Bi 68%, O 30%"}, {"frequency_cm-1": 138, "symmetry": "B (⊥ b)", "relative_intensity": 1, "raman_active": true, "kinetic_energy": "Bi 66%, O 24%"}, {"frequency_cm-1": 141, "symmetry": "A (∥ b)", "relative_intensity": 0, "raman_active": true, "kinetic_energy": "Bi 65%, O 26%"}, {"frequency_cm-1": 142, "symmetry": "B (⊥ b)", "relative_intensity": 2, "raman_active": true, "kinetic_energy": "Bi 67%, O 28%"}, {"frequency_cm-1": 144, "symmetry": "A (∥ b)", "relative_intensity": 2, "raman_active": true, "kinetic_energy": "Bi 49%, O 43%"}, {"frequency_cm-1": 149, "symmetry": "B (⊥ b)", "relative_intensity": 0, "raman_active": true, "kinetic_energy": "Bi 63%, O 33%"}, {"frequency_cm-1": 154, "symmetry": "A (∥ b)", "relative_intensity": 0, "raman_active": true, "kinetic_energy": "Bi 91%"}, {"frequency_cm-1": 158, "symmetry": "A (∥ b)", "relative_intensity": 0, "raman_active": true, "kinetic_energy": "O 67%, Bi 27%"}, {"frequency_cm-1": 163, "symmetry": "B (⊥ b)", "relative_intensity": 4, "raman_active": true, "kinetic_energy": "O 72%, Bi 26%"}, {"frequency_cm-1": 173, "symmetry": "B (⊥ b)", "relative_intensity": 2, "raman_active": true, "kinetic_energy": "O 77%"}, {"frequency_cm-1": 174, "symmetry": "A (∥ b)", "relative_intensity": 2, "raman_active": true, "kinetic_energy": "O 69%, Bi 30%"}, {"frequency_cm-1": 182, "symmetry": "A (∥ b)", "relative_intensity": 0, "raman_active": true, "kinetic_energy": "O 83%", "motion": "turns MoO₄ groups"}, {"frequency_cm-1": 187, "symmetry": "B (⊥ b)", "relative_intensity": 5, "raman_active": true, "kinetic_energy": "O 87%", "motion": "turns MoO₄ groups"}, {"frequency_cm-1": 200, "symmetry": "A (∥ b)", "relative_intensity": 0, "raman_active": true, "kinetic_energy": "O 66%, Bi 33%"}, {"frequency_cm-1": 205, "symmetry": "B (⊥ b)", "relative_intensity": 74, "raman_active": true, "kinetic_energy": "O 83%, Bi 17%"}, {"frequency_cm-1": 226, "symmetry": "A (∥ b)", "relative_intensity": 3, "raman_active": true, "kinetic_energy": "O 85%"}, {"frequency_cm-1": 226, "symmetry": "B (⊥ b)", "relative_intensity": 32, "raman_active": true, "kinetic_energy": "O 78%, Bi 21%", "motion": "stretches Bi–O"}, {"frequency_cm-1": 235, "symmetry": "B (⊥ b)", "relative_intensity": 0, "raman_active": true, "kinetic_energy": "O 82%", "motion": "stretches Bi–O"}, {"frequency_cm-1": 249, "symmetry": "B (⊥ b)", "relative_intensity": 0, "raman_active": true, "kinetic_energy": "O 91%"}, {"frequency_cm-1": 254, "symmetry": "A (∥ b)", "relative_intensity": 0, "raman_active": true, "kinetic_energy": "O 89%", "motion": "stretches Bi–O"}, {"frequency_cm-1": 261, "symmetry": "A (∥ b)", "relative_intensity": 6, "raman_active": true, "kinetic_energy": "O 88%"}, {"frequency_cm-1": 267, "symmetry": "B (⊥ b)", "relative_intensity": 9, "raman_active": true, "kinetic_energy": "O 93%", "motion": "stretches Bi–O"}, {"frequency_cm-1": 273, "symmetry": "B (⊥ b)", "relative_intensity": 4, "raman_active": true, "kinetic_energy": "O 84%", "motion": "bends MoO₄ groups"}, {"frequency_cm-1": 273, "symmetry": "A (∥ b)", "relative_intensity": 55, "raman_active": true, "kinetic_energy": "O 90%", "motion": "stretches Bi–O"}, {"frequency_cm-1": 277, "symmetry": "B (⊥ b)", "relative_intensity": 6, "raman_active": true, "kinetic_energy": "O 95%"}, {"frequency_cm-1": 281, "symmetry": "A (∥ b)", "relative_intensity": 28, "raman_active": true, "kinetic_energy": "O 91%"}, {"frequency_cm-1": 293, "symmetry": "A (∥ b)", "relative_intensity": 18, "raman_active": true, "kinetic_energy": "O 95%", "motion": "bends MoO₄ groups"}, {"frequency_cm-1": 293, "symmetry": "B (⊥ b)", "relative_intensity": 8, "raman_active": true, "kinetic_energy": "O 92%", "motion": "bends MoO₄ groups"}, {"frequency_cm-1": 301, "symmetry": "B (⊥ b)", "relative_intensity": 3, "raman_active": true, "kinetic_energy": "O 92%", "motion": "bends MoO₄ groups"}, {"frequency_cm-1": 304, "symmetry": "A (∥ b)", "relative_intensity": 0, "raman_active": true, "kinetic_energy": "O 93%", "motion": "bends MoO₄ groups"}, {"frequency_cm-1": 312, "symmetry": "A (∥ b)", "relative_intensity": 5, "raman_active": true, "kinetic_energy": "O 85%", "motion": "bends MoO₄ groups"}, {"frequency_cm-1": 323, "symmetry": "B (⊥ b)", "relative_intensity": 27, "raman_active": true, "kinetic_energy": "O 93%", "motion": "stretches Bi–O"}, {"frequency_cm-1": 326, "symmetry": "A (∥ b)", "relative_intensity": 0, "raman_active": true, "kinetic_energy": "O 93%", "motion": "bends MoO₄ groups"}, {"frequency_cm-1": 335, "symmetry": "B (⊥ b)", "relative_intensity": 2, "raman_active": true, "kinetic_energy": "O 93%", "motion": "bends MoO₄ groups"}, {"frequency_cm-1": 336, "symmetry": "A (∥ b)", "relative_intensity": 7, "raman_active": true, "kinetic_energy": "O 86%", "motion": "bends MoO₄ groups"}, {"frequency_cm-1": 340, "symmetry": "B (⊥ b)", "relative_intensity": 20, "raman_active": true, "kinetic_energy": "O 84%, Mo 15%", "motion": "bends MoO₄ groups"}, {"frequency_cm-1": 349, "symmetry": "B (⊥ b)", "relative_intensity": 0, "raman_active": true, "kinetic_energy": "O 95%", "motion": "bends MoO₄ groups"}, {"frequency_cm-1": 350, "symmetry": "A (∥ b)", "relative_intensity": 0, "raman_active": true, "kinetic_energy": "O 98%", "motion": "bends MoO₄ groups"}, {"frequency_cm-1": 357, "symmetry": "A (∥ b)", "relative_intensity": 4, "raman_active": true, "kinetic_energy": "O 95%", "motion": "bends MoO₄ groups"}, {"frequency_cm-1": 357, "symmetry": "B (⊥ b)", "relative_intensity": 36, "raman_active": true, "kinetic_energy": "O 95%", "motion": "stretches Bi–O"}, {"frequency_cm-1": 363, "symmetry": "B (⊥ b)", "relative_intensity": 28, "raman_active": true, "kinetic_energy": "O 88%", "motion": "bends MoO₄ groups"}, {"frequency_cm-1": 371, "symmetry": "A (∥ b)", "relative_intensity": 3, "raman_active": true, "kinetic_energy": "O 97%", "motion": "stretches Bi–O"}, {"frequency_cm-1": 377, "symmetry": "A (∥ b)", "relative_intensity": 9, "raman_active": true, "kinetic_energy": "O 98%", "motion": "stretches Bi–O"}, {"frequency_cm-1": 382, "symmetry": "B (⊥ b)", "relative_intensity": 9, "raman_active": true, "kinetic_energy": "O 97%", "motion": "stretches Bi–O"}, {"frequency_cm-1": 386, "symmetry": "A (∥ b)", "relative_intensity": 67, "raman_active": true, "kinetic_energy": "O 96%", "motion": "stretches Bi–O"}, {"frequency_cm-1": 399, "symmetry": "A (∥ b)", "relative_intensity": 4, "raman_active": true, "kinetic_energy": "O 98%", "motion": "stretches Bi–O"}, {"frequency_cm-1": 403, "symmetry": "B (⊥ b)", "relative_intensity": 2, "raman_active": true, "kinetic_energy": "O 98%", "motion": "stretches Bi–O"}, {"frequency_cm-1": 430, "symmetry": "A (∥ b)", "relative_intensity": 3, "raman_active": true, "kinetic_energy": "O 98%", "motion": "stretches Bi–O"}, {"frequency_cm-1": 440, "symmetry": "A (∥ b)", "relative_intensity": 0, "raman_active": true, "kinetic_energy": "O 98%", "motion": "stretches Bi–O"}, {"frequency_cm-1": 441, "symmetry": "B (⊥ b)", "relative_intensity": 40, "raman_active": true, "kinetic_energy": "O 98%", "motion": "stretches Bi–O"}, {"frequency_cm-1": 447, "symmetry": "B (⊥ b)", "relative_intensity": 45, "raman_active": true, "kinetic_energy": "O 96%", "motion": "stretches Bi–O"}, {"frequency_cm-1": 450, "symmetry": "B (⊥ b)", "relative_intensity": 1, "raman_active": true, "kinetic_energy": "O 98%", "motion": "stretches Bi–O"}, {"frequency_cm-1": 477, "symmetry": "A (∥ b)", "relative_intensity": 0, "raman_active": true, "kinetic_energy": "O 98%", "motion": "stretches Bi–O"}, {"frequency_cm-1": 505, "symmetry": "B (⊥ b)", "relative_intensity": 95, "raman_active": true, "kinetic_energy": "O 96%", "motion": "stretches Bi–O"}, {"frequency_cm-1": 509, "symmetry": "A (∥ b)", "relative_intensity": 1, "raman_active": true, "kinetic_energy": "O 96%", "motion": "stretches Bi–O"}, {"frequency_cm-1": 520, "symmetry": "A (∥ b)", "relative_intensity": 0, "raman_active": true, "kinetic_energy": "O 96%", "motion": "stretches Bi–O"}, {"frequency_cm-1": 524, "symmetry": "B (⊥ b)", "relative_intensity": 13, "raman_active": true, "kinetic_energy": "O 98%", "motion": "stretches Bi–O"}, {"frequency_cm-1": 549, "symmetry": "A (∥ b)", "relative_intensity": 3, "raman_active": true, "kinetic_energy": "O 98%", "motion": "stretches Bi–O"}, {"frequency_cm-1": 562, "symmetry": "B (⊥ b)", "relative_intensity": 18, "raman_active": true, "kinetic_energy": "O 97%", "motion": "stretches Bi–O"}, {"frequency_cm-1": 574, "symmetry": "B (⊥ b)", "relative_intensity": 16, "raman_active": true, "kinetic_energy": "O 98%", "motion": "stretches Bi–O"}, {"frequency_cm-1": 617, "symmetry": "B (⊥ b)", "relative_intensity": 4, "raman_active": true, "kinetic_energy": "O 97%", "motion": "stretches Bi–O"}, {"frequency_cm-1": 624, "symmetry": "A (∥ b)", "relative_intensity": 4, "raman_active": true, "kinetic_energy": "O 97%", "motion": "stretches Bi–O"}, {"frequency_cm-1": 743, "symmetry": "B (⊥ b)", "relative_intensity": 23, "raman_active": true, "kinetic_energy": "O 82%, Mo 18%", "motion": "stretches Mo–O antisymmetrically"}, {"frequency_cm-1": 744, "symmetry": "A (∥ b)", "relative_intensity": 94, "raman_active": true, "kinetic_energy": "O 81%, Mo 19%", "motion": "stretches Mo–O antisymmetrically"}, {"frequency_cm-1": 761, "symmetry": "B (⊥ b)", "relative_intensity": 87, "raman_active": true, "kinetic_energy": "O 79%, Mo 20%", "motion": "stretches Mo–O antisymmetrically"}, {"frequency_cm-1": 771, "symmetry": "A (∥ b)", "relative_intensity": 19, "raman_active": true, "kinetic_energy": "O 77%, Mo 23%", "motion": "stretches Mo–O antisymmetrically"}, {"frequency_cm-1": 779, "symmetry": "B (⊥ b)", "relative_intensity": 41, "raman_active": true, "kinetic_energy": "O 77%, Mo 23%", "motion": "stretches Mo–O antisymmetrically"}, {"frequency_cm-1": 800, "symmetry": "A (∥ b)", "relative_intensity": 13, "raman_active": true, "kinetic_energy": "O 80%, Mo 20%", "motion": "stretches Mo–O antisymmetrically"}, {"frequency_cm-1": 813, "symmetry": "B (⊥ b)", "relative_intensity": 13, "raman_active": true, "kinetic_energy": "O 82%, Mo 18%", "motion": "stretches Mo–O antisymmetrically"}, {"frequency_cm-1": 816, "symmetry": "A (∥ b)", "relative_intensity": 10, "raman_active": true, "kinetic_energy": "O 80%, Mo 20%", "motion": "stretches Mo–O antisymmetrically"}, {"frequency_cm-1": 832, "symmetry": "B (⊥ b)", "relative_intensity": 100, "raman_active": true, "kinetic_energy": "O 78%, Mo 22%", "motion": "stretches Mo–O antisymmetrically"}, {"frequency_cm-1": 877, "symmetry": "A (∥ b)", "relative_intensity": 0, "raman_active": true, "kinetic_energy": "O 98%", "motion": "stretches Mo–O symmetrically"}, {"frequency_cm-1": 885, "symmetry": "B (⊥ b)", "relative_intensity": 6, "raman_active": true, "kinetic_energy": "O 96%", "motion": "stretches Mo–O"}, {"frequency_cm-1": 906, "symmetry": "A (∥ b)", "relative_intensity": 0, "raman_active": true, "kinetic_energy": "O 100%", "motion": "stretches Mo–O symmetrically"}]}, "structure": {"cell": {"a": 23.734, "b": 5.658, "c": 8.729, "beta": 95.89}, "sites": [["Bi", "4c", 0.0367, 0.0003, 0.324], ["Bi", "4c", 0.0759, 0.5, 0.5907], ["Bi", "4c", 0.1483, 0.4789, 0.2475], ["Bi", "4c", 0.1929, 0.9182, 0.5458], ["Bi", "4c", 0.2397, 0.4764, 0.8126], ["Mo", "2a", 0, 0.5169, 0], ["Mo", "4c", 0.1265, 0.9575, 0.9251], ["O", "2b", 0, 0.2047, 0.5], ["O", "2b", 0, 0.7186, 0.5], ["O", "4c", 0.0102, 0.3472, 0.8353], ["O", "4c", 0.06, 0.6987, 0.0512], ["O", "4c", 0.0757, 0.892, 0.7666], ["O", "4c", 0.1029, 0.2669, 0.405], ["O", "4c", 0.1086, 0.1364, 0.0813], ["O", "4c", 0.1084, 0.7557, 0.4247], ["O", "4c", 0.171, 0.7153, 0.9892], ["O", "4c", 0.1757, 0.1386, 0.8372], ["O", "4c", 0.1757, 0.5725, 0.6438], ["O", "4c", 0.222, 0.7493, 0.3478], ["O", "4c", 0.2231, 0.2642, 0.313]], "relaxed_in": "r²SCAN", "starting_structure": "a calculated one from the Materials Project"}, "ground_state": {"method": "r²SCAN", "program": "dft", "energy_above_hull_meV_per_atom": 0, "magnetic_order": "none"}, "notes_on_the_results": {"notes": ["The second strongest line, at 505 cm⁻¹, is 95% as strong as the strongest, so a small error could make them change places.", "The Born charges, as means over directions and each element's atoms, are 4.42 for Bi, 5.02 for Mo and −2.47 for O. A line's dipole needn't follow from the mean Born charges, since their principal values run from 3.29 to 5.57 for Bi, from 4.15 to 5.95 for Mo and from −4.95 to −0.74 for O.", "The remaining notes are on the crystal's structure and ground state.", "The ground state's band edges weren't searched for again with spin–orbit coupling, so its gap with that may be too wide.", "Without spin–orbit coupling, a wide gap in r²SCAN of an oxide of Bi is typically within about 10% of the measured edge of absorption."]}, "run_times": {"this_property": ["r²SCAN DFPT Γ-point phonons, permittivity and Born charges with their ground state (37 atoms, 25 k-points, further k-points of its own for the field's response): 4.8 min on 16 vCPUs (AMD EPYC).", "r²SCAN DFPT Γ-point phonons with their ground state (37 atoms, 80 k-points): 26 min on 16 vCPUs (AMD EPYC).", "Together these used 8.2 vCPU-hours."]}}